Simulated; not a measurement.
{"formula": "Ho2Ti3Si4", "space_group": "P4_12_12", "property": "plasma frequency and Fermi velocity", "method": {"name": "r²SCAN", "program": "Our DFT code and BoltzTraP2 26.3.1", "known_error": "In our tests on 28 metals, its plasma frequencies missed the measured ones by 13% in the median and were mostly too high, most of all in the magnets Fe and FeSn, at 1.7 and 2.6 times the measured."}, "notes": ["BoltzTraP2 interpolated the bands from 105 irreducible k-points. The sums over the Fermi surface are at 300 K, without spin–orbit coupling. The plasma frequency is Drude's, unscreened. All electrons are taken to have one mean free path λ, which isn't calculated. Correlations that make electrons heavier are left out.", "These are the figures of the magnetic order that is given, and can change much with that order.", "The remaining notes are on the crystal's structure and ground state.", "Ho is calculated as trivalent, with its 4f electrons held in the core, so their moment and levels are left out. Its PAW file is pslibrary's, regenerated with an added f projector that was set by agreement with VASP.", "r²SCAN can give a metal moments that are too large, or that the real one lacks, and can choose the wrong order."], "values": {"plasma_frequency_eV": 1.71, "rms_fermi_velocity_1e5_m_per_s": 1.83, "resistivity_times_mean_free_path_1e-16_ohm_m2": 32.8, "lowest_plasma_frequency_eV": 1.28, "highest_plasma_frequency_eV": 1.89, "resistivity_times_mean_free_path_along_best_axis_1e-16_ohm_m2": 27.5, "resistivity_times_mean_free_path_along_worst_axis_1e-16_ohm_m2": 53.6, "spin_polarisation_of_current_percent": 9}, "structure": {"cell": {"a": 7.027, "c": 12.892}, "sites": [["Ho", "8b", 0.0005, 0.3407, 0.0338], ["Ti", "4a", 0.6719, 0.6719, 0], ["Ti", "8b", 0.008, 0.1527, 0.6241], ["Si", "8b", 0.0474, 0.7092, 0.9358], ["Si", "8b", 0.1305, 0.2043, 0.8167]], "relaxed_in": "r²SCAN", "starting_structure": "a measured one from the Crystallography Open Database"}, "ground_state": {"method": "r²SCAN", "program": "our DFT code", "energy_above_hull_meV_per_atom": 0, "magnetic_order_without_4f_moments": "ferromagnetic"}, "notes_on_the_results": {"notes": ["The plasma frequency is 1.89 eV in the ab plane and 1.28 along c, with a root mean square of 1.71.", "The resistivity times λ is 27.5 × 10⁻¹⁶ Ω m² in the ab plane and 53.6 along c, with a harmonic mean of 32.8.", "The mean plasma frequency is 1.27 eV for the majority spin and 1.15 eV for the minority spin, which add in squares. In these sums the two spins have 0.29 and 0.30 states per eV and atom, with root-mean-square velocities of 1.92 and 1.73 × 10⁵ m/s. With one relaxation time, the current's spin polarisation is 9%, in favour of the majority spin."]}, "run_times": {"this_property": ["Our DFT code, r²SCAN single point with band energies, 5 runs (36 atoms, 150 k-points, spin-polarised): from 98 s (bands at 24 k-points) to 6.8 min (bands at 320 k-points) on 16 vCPUs (AMD EPYC), summing to 20 min.", "BoltzTraP2, band interpolation and Boltzmann transport, 3 runs (36 atoms, 34 bands): from 4 s (50 irreducible k-points) to 6 s (105 irreducible k-points) on 4 vCPUs (AMD EPYC), summing to 15 s.", "Together these used 5.3 vCPU-hours."]}}